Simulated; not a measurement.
{"material": "amorphous Sb₂₆Ge₈S₆₆", "nominal_atomic_percent": {"Ge": 8.0, "S": 66.0, "Sb": 26.0}, "how_its_cells_were_made": "A learned potential (a NEP) cooled 6 melts of about 100 atoms (starting temperature 1200 K) at 0.7 K/ps, under 0.3 GPa, and another, PET-MAD, annealed them. VASP, in r²SCAN+rVV10 without spin, then relaxed each glass's atoms and volume at 0 K. The melts were cooled under a load, which was chosen to bring six trial glasses near their measured densities. So fast a quench leaves more disorder than a real glass has, and the composition may really crystallise or unmix.", "cell": "Number 4 of 6. One cell's values scatter about the glass's.", "atoms_in_the_cell": {"Ge": 8, "S": 66, "Sb": 26}, "structure": {"method": "A learned potential's quench, last relaxed in r²SCAN+rVV10 by our DFT code.", "cubic_cell_side_angstrom": 13.973, "positions_angstrom": {"Ge": [[4.88, 5.34, 2.4], [6.0, 1.13, 11.8], [4.08, 5.4, 5.8], [1.76, 3.53, 1.33], [10.13, 4.9, 6.42], [0.18, 8.32, 9.01], [10.46, 13.62, 2.69], [10.18, 12.4, 9.1]], "S": [[6.3, 2.37, 10.04], [11.93, 0.71, 1.41], [3.23, 9.97, 8.76], [1.67, 12.09, 1.27], [8.88, 5.64, 4.69], [10.86, 6.59, 7.71], [4.16, 13.23, 3.1], [6.4, 0.48, 5.45], [3.7, 7.24, 2.51], [13.54, 6.39, 10.03], [8.71, 0.1, 8.81], [12.1, 4.09, 5.82], [4.63, 10.34, 1.8], [1.15, 2.4, 13.5], [2.98, 1.55, 5.99], [3.85, 4.13, 0.85], [1.09, 6.1, 12.94], [5.05, 10.96, 5.97], [10.25, 1.11, 4.31], [8.13, 7.34, 11.58], [8.08, 9.47, 0.87], [10.63, 11.6, 3.59], [0.47, 10.82, 11.9], [5.63, 4.64, 4.4], [5.08, 7.22, 10.09], [11.07, 7.19, 13.32], [12.59, 9.78, 9.08], [13.45, 8.23, 1.61], [12.03, 11.62, 0.24], [10.8, 8.09, 3.46], [4.92, 7.97, 13.27], [3.82, 0.79, 11.82], [11.59, 12.83, 10.75], [0.3, 4.89, 2.31], [7.6, 10.29, 13.06], [11.81, 2.12, 9.41], [2.12, 5.15, 4.8], [10.09, 6.17, 3.14], [6.25, 2.05, 13.89], [9.77, 2.04, 12.36], [8.95, 3.21, 1.91], [0.47, 7.51, 6.91], [3.24, 4.28, 11.07], [1.08, 1.16, 10.25], [12.85, 7.83, 3.5], [4.31, 13.36, 8.45], [9.15, 10.54, 9.78], [6.78, 5.82, 1.37], [1.69, 10.16, 4.59], [4.68, 4.39, 7.69], [8.77, 3.53, 7.51], [7.21, 13.25, 11.79], [4.04, 11.39, 12.37], [11.37, 12.35, 7.19], [11.99, 3.9, 13.88], [6.71, 8.53, 3.85], [10.43, 4.8, 10.65], [8.6, 13.37, 1.39], [4.2, 7.55, 6.42], [8.02, 7.32, 7.86], [2.19, 8.74, 10.01], [0.89, 3.87, 7.96], [0.17, 13.3, 4.46], [9.01, 9.82, 6.08], [1.87, 1.81, 2.75], [0.8, 12.36, 7.72]], "Sb": [[7.14, 5.97, 9.77], [13.15, 6.03, 0.33], [3.83, 1.69, 9.52], [9.78, 4.66, 13.0], [6.02, 12.12, 13.66], [13.15, 5.6, 7.67], [1.2, 2.83, 4.93], [0.11, 11.31, 3.02], [10.31, 1.54, 7.55], [13.84, 1.5, 8.21], [4.41, 9.04, 4.46], [3.26, 5.88, 9.15], [2.18, 12.49, 5.68], [9.41, 12.2, 5.69], [12.02, 10.54, 11.63], [0.05, 12.72, 13.45], [4.6, 1.49, 4.03], [3.18, 9.63, 13.84], [10.51, 7.24, 10.82], [11.32, 2.75, 2.7], [7.53, 9.74, 8.02], [6.02, 8.2, 1.47], [6.18, 12.37, 4.21], [8.53, 1.52, 0.29], [0.83, 3.89, 11.55], [2.45, 12.25, 9.56]]}}, "density": {"method": "The volume that VASP's r²SCAN+rVV10 gave after the learned potential's quench.", "known_error": "It was about 4% under the measured density in 32 chalcogenide glasses and films.", "g_per_cm3": 3.57}, "thermal_conductivity": {"method": "Calculated by the harmonic theory of Allen and Feldman, in r²SCAN+rVV10 without spin, by our plane-wave PAW DFT code. That relaxed the cell's atoms again at its volume, to 0.003 eV/Å, and found its force constants by perturbation theory, at 300 eV and Γ. They were interpolated to 4×4×4 wavevectors. The long-ranged forces of the Born charges are left out in this cell, where the filled and empty levels at that k-point, which may be a defect's, lie within 0.5 eV, and the levels there are smeared by 0.05 eV. A mode's diffusivity sums its couplings to the others by the heat flux, and we gave that sum's delta function a Gaussian's standard deviation of 0.52 meV, which is four spacings of the lower half of the modes. The modes have Bose–Einstein statistics, and the structure is frozen at every temperature. Anharmonicity, the long free paths of sound waves, any electrons' heat and a film's interfaces are left out.", "known_error": "It usually reads low, and it failed its check on changes. For about 35 chalcogenide glasses and films at room temperature, it gave a median of about 0.75 of the measured value, and 0.6 to 1.15 for eight in ten. Most bulk selenides read about 0.7, as did Ge₂Sb₂Te₅, the best-measured film, while one laboratory's films and two Te-rich glasses mostly read high. It followed the changes among bulk Ge–Ga–Se glasses, but among like tellurides it did worse than assuming none. Other temperatures are unchecked, and many such glasses soften or crystallise below 600 K.", "cautions": ["Some of these results are doubtful; see the notes after them."], "at_300_k_w_per_m_k": 0.177, "along_x_y_and_z_at_300_k_w_per_m_k": [0.154, 0.187, 0.189], "by_temperature_w_per_m_k": {"100 K": 0.15, "150 K": 0.164, "200 K": 0.171, "250 K": 0.174, "300 K": 0.177, "400 K": 0.179, "500 K": 0.18, "600 K": 0.181}, "notes_on_the_results": {"cautions": ["In this cell, some interpolated modes away from Γ are imaginary, and are left out."]}}, "run_times": ["r²SCAN+rVV10 relaxation, perturbation theory and Allen–Feldman sums in our DFT code (100 atoms): 557 s on 16 vCPUs (AMD EPYC)."]}